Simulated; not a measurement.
{"formula": "CuAu5Al4", "space_group": "Immm", "property": "electric field gradients and quadrupole couplings", "method": {"name": "r²SCAN", "program": "dft", "known_error": "These runs use's own PAW data, which differ from the ground state's."}, "notes": ["The gradients are for atoms at rest. Vzz is the tensor's principal value of largest size. A coupling is the size of eQVzz/h, for the isotope's tabulated quadrupole moment Q (Stone, IAEA, INDC(NDS)-0833, 2021). A site's number counts its element's sites in the structure's order.", "Spin–orbit coupling is left out, which can move the gradients at and beside Au. In our tests it moved some heavy elements' by next to nothing, and Bi's in Bi₂Se₃ by over half."], "caution": "Some of these results are doubtful; see the notes after them.", "structure": {"cell": {"a": 4.101, "b": 7.811, "c": 10.418}, "sites": [["Cu", "2a", 0, 0, 0], ["Au", "2c", 0.5, 0.5, 0], ["Au", "8l", 0, 0.3158, 0.3463], ["Al", "4g", 0, 0.309, 0], ["Al", "4i", 0, 0, 0.2457]], "relaxed_in": "r²SCAN", "starting_structure": "a calculated one from the Alexandria database"}, "values": {"sites": {"Cu": {"Vzz_1e21_V_per_m2": -1.54, "asymmetry": 0.39, "isotope": "63Cu", "quadrupole_coupling_size_MHz": 8.22, "highest_NQR_line_MHz": 4.21}, "Au1": {"Vzz_1e21_V_per_m2": -12.7, "asymmetry": 0.47, "Vzz_axis": "along a", "isotope": "197Au", "quadrupole_coupling_size_MHz": 169, "highest_NQR_line_MHz": 87.3}, "Au2": {"Vzz_1e21_V_per_m2": -10.3, "asymmetry": 0.65, "Vzz_axis": "towards a neighbouring Au", "isotope": "197Au", "quadrupole_coupling_size_MHz": 136, "highest_NQR_line_MHz": 72.5}, "Al1": {"Vzz_1e21_V_per_m2": 4.77, "asymmetry": 0.03, "isotope": "27Al", "quadrupole_coupling_size_MHz": 16.9, "highest_NQR_line_MHz": 5.07}, "Al2": {"Vzz_1e21_V_per_m2": 0.79, "asymmetry": 0.6, "isotope": "27Al", "quadrupole_coupling_size_MHz": 2.81, "highest_NQR_line_MHz": 0.793}}}, "ground_state": {"method": "r²SCAN", "program": "dft", "energy_above_hull_meV_per_atom": 79, "magnetic_order": "none"}, "notes_on_the_results": {"notes": ["At Au1, a coarser mesh of k-points changes the gradient by 6%.", "By Löwdin's projections in the DFT code, Au1's d orbitals hold 9.56 electrons, and dxy + dx²−y² − (dxz + dyz)/2 − dz² is +0.03, with z along the axis of Vzz; Au2's d orbitals hold 9.64 electrons, and dxy + dx²−y² − (dxz + dyz)/2 − dz² is +0.02, with z along the axis of Vzz. These counts move charge from anions to cations, so they compare only between sites with like neighbours, and to about 0.03 electron. A positive imbalance makes Vzz more positive, but uneven p orbitals, which aren't counted, often outweigh it.", "The gradient at Au1 and Au2 is less sure than the known error says. Those of linear gold(I) were 11 to 38% too small, and those of square-planar gold(III) up to 1.9 mm/s off, most of all where the measured one is near zero.", "At Cu, Al1 and Al2, a coarser mesh of k-points may change the gradient by up to a quarter, or by 0.04 × 10²¹ V/m² where it is small."]}, "run_times": {"this_property": ["r²SCAN single point with electric field gradients (10 atoms, 2,400 k-points): 3.5 min on 4 vCPUs (Intel Xeon).", "r²SCAN single point with electric field gradients on a coarser k-mesh as a check (10 atoms, 1,080 k-points): 77 s on 4 vCPUs (Intel Xeon).", "r²SCAN single point (10 atoms, 540 k-points): 29 s on 4 vCPUs (AMD EPYC).", "Together these used 21 vCPU-minutes."]}}